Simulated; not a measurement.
{"defect": "interstitial H", "place": "3.5 Å into the amorphous Al₂O₃ from interface 1, orthorhombic Hf₀.₅Zr₀.₅O₂(100) under amorphous Al₂O₃", "stack": "orthorhombic Hf₀.₅Zr₀.₅O₂(100) on amorphous Al₂O₃", "series": ["interstitial H in a stack of orthorhombic Hf₀.₅Zr₀.₅O₂(100) on amorphous Al₂O₃, by its depth at interface 1, orthorhombic Hf₀.₅Zr₀.₅O₂(100) under amorphous Al₂O₃"], "model": "The clean cell has 285 atoms and is 11.3 × 11.3 Å in the plane. It repeats 13 Å of orthorhombic Hf₀.₅Zr₀.₅O₂ and 11 Å of amorphous Al₂O₃, with no vacuum. The periodic stack has 13 Å of orthorhombic Hf₀.₅Zr₀.₅O₂(100), at its own lattice, and 11 Å of amorphous Al₂O₃, with two abrupt interfaces and no hydrogen. The crystal's longest axis is normal to the interfaces, so it is polarised along them, and not across them. The glass was melted and quenched between the crystal's faces, with springs to keep the crystal whole, on the learned potential NEP89, and then annealed on the learned potential PET-MAD, while a restraint kept the layers from polarising along the normal. This one was chosen from 8 that r²SCAN relaxed, by their energies, gaps, built-in fields and odd coordinations. It was made with Hf, of which Zr then replaced half, in an ordered pattern. r²SCAN aged it by keeping whichever of 322 local disturbances lowered it, and relaxed its atoms and its period. The disorder of so small a cell leaves a built-in field of about 0.3 V/nm in the orthorhombic Hf₀.₅Zr₀.₅O₂, in r²SCAN. It is one model of many possible local structures.", "method": "Plane-wave PAW DFT in our DFT code, with waves that fade out about a cutoff of 510 eV and end at 561, the one k-point (¼, ¼, ¼) and 0.01 eV of Gaussian smearing. The meta-GGA r²SCAN and the screened hybrid HSE06 each relaxed all the atoms, at a fixed lattice. The learned potential PET-MAD, which knows no charge, relaxed 70 starts near this site and proposed 32 forms. Rough neutral single points, and then the relaxed states' orbitals, suggested which charges could be stable with the Fermi level between about 0.0 and 5.8 eV on HSE06's scale below. No charge past ±4 was tried, nor past ±2 in a cell that differs from the clean one only by an O atom or an added H. r²SCAN relaxed the likeliest forms, and some that were built by rule, with the charge +1, 0 or −1. In each charge that it held, it also relaxed any new form among the lowest two that another learned potential found from those forms and 32 or more distortions. That search had two rounds, whose starts and forms are counted together, repeats included. The second had more and other distortions, and handed up to twice as many forms to r²SCAN. HSE06 relaxed the lowest of them and further starts, with the charge +1, 0 or −1. Each charge's lowest state was then solved again, in every functional, with a free spin and a search for lower electronic states. A charge counts only if it stays at the defect. Its periodic images are removed by this study's own solution of Komsa and Pasquarello's model, with a Gaussian charge and a fitted dipole between layers of calculated permittivity, lined up at the far atoms. As a check, HSE06 relaxed each state again in a cell of twice the area, without that search. A layer's band edges are calculated apart, in the same functional on a k-mesh, and lined up by the potential at its inner atoms. They are the bulk material's, and lack a thin layer's confinement, though a monolayer's are those of the lone sheet. A crystal's have r²SCAN's shift from spin–orbit coupling, which nothing else has, and a glass's lie in the tails of its bands. No energy has vibrations or temperature.", "known_errors": "Against 10 measured levels of dangling bonds at Si and SiC under SiO₂, HSE06 was 0.58 eV off on average (28% of the gap). That failed our check, as it did no better between like cases than predicting no change. On Si its +1/0 levels were on average 0.31 eV too low (28%), and its 0/−1 levels 0.13 eV too high (12%). On SiC those of a C adatom over a second-layer C, which may not be the measured centre, were 2.01 eV too high (62%). Against 46 measured levels of main-group defects in bulk crystals, placed in the middle of such stacks' channels, HSE06 gave a value for 43, and was 0.13 eV off on average (7% of the gap). That missed our marks, but beat predicting no change between like cases. Against 24 measured levels of transition metals placed likewise, HSE06 was 0.18 eV off on average (13% of the gap). That passed our check. Against 9 measured levels in insulators, which are less surely assigned, HSE06 gave a value for 7, and was 0.54 eV off on average (8% of the insulator's calculated gap), mostly too low. That missed our marks, but beat predicting no change between like cases. Against 36 measured valence offsets at insulators, HSE06 was 0.73 eV off on average (36% of their size), mostly too low. That missed our marks, but beat predicting no change between like cases. HSE06's isotropic hyperfine couplings were a median of 22% from 9 measured ones. That missed our marks, but beat predicting no change between like cases. A 4×4 k-mesh moved r²SCAN's formation energies of seven defects by up to 0.03 eV (about 1%) in a stack on Si that is 12 Å wide, and a Si vacancy's by 0.18 eV (about 5%) in one of 11 Å. The search for forms had one round unless the method says two, and it can miss a lower one, above all in a glass. After one round, a harder search put some charge over 0.1 eV lower in r²SCAN in 18 of 70 random defects, by 0.55 eV on average (19% of those formation energies) and up to 1.3. After two, a third round did so in 8 of 50 others, by 0.47 eV on average (23% of those formation energies) and up to 1.0. A state with fewer than two unpaired electrons had our DFT code's light search for lower electronic states, and its standard one lowered none of 180 such states. In 139 defects, VASP's r²SCAN levels on the same structures differed by 0.02 eV on average (0.8% of the first layer's HSE06 gap).", "notes": ["In charge +1 it lies 1.4 Å into the amorphous Al₂O₃ from interface 1, orthorhombic Hf₀.₅Zr₀.₅O₂(100) under amorphous Al₂O₃.", "In HSE06 the valence band of amorphous Al₂O₃ reaches into the gap of orthorhombic Hf₀.₅Zr₀.₅O₂, to 0.46 eV, so a level or a Fermi level under that lies in that band.", "At a level outside the gap of orthorhombic Hf₀.₅Zr₀.₅O₂, one of the two charges would in time give its carrier to those bands. It stays at the defect here, since this thin cell's gap is wider or its own atoms hold it."], "conventions": "Edges, levels and orbitals count from each functional's own valence edge of orthorhombic Hf₀.₅Zr₀.₅O₂, where that layer comes nearest to the defect. A formation energy has the Fermi level there, and exchanges atoms with H₂ molecules. Atoms keep their numbers in the clean stack. The near atoms' places count from the defect's centre, with z across the layers. Each is at its periodic image nearest that, so a bond may cross the cell's edge. An IAO charge is an atom's charge in our DFT code's intrinsic atomic orbitals. A distortion includes any shift of whole layers against each other, which so small a cell can exaggerate.", "band_edges_eV": {"HSE06": {"orthorhombic Hf₀.₅Zr₀.₅O₂": {"valence": 0.0, "conduction": 5.57}, "amorphous Al₂O₃": {"valence": 0.46, "conduction": 5.9}}, "HISS": {"orthorhombic Hf₀.₅Zr₀.₅O₂": {"valence": 0.0, "conduction": 6.44}, "amorphous Al₂O₃": {"valence": 0.46, "conduction": 6.97}}, "TASK": {"orthorhombic Hf₀.₅Zr₀.₅O₂": {"valence": 0.0, "conduction": 5.2}, "amorphous Al₂O₃": {"valence": 0.57, "conduction": 6.68}}, "r²SCAN": {"orthorhombic Hf₀.₅Zr₀.₅O₂": {"valence": 0.0, "conduction": 4.45}, "amorphous Al₂O₃": {"valence": 0.55, "conduction": 4.92}}, "G₀W₀ from HSE06, in the bulk crystal, on HSE06's scale, with no like correction to the defect's levels": {"known_error": "G₀W₀'s edges aren't shown to be better than the hybrids'. It has no vertex terms or vibrations, its gap of Si is 1.41 eV, or 26% over the 1.12 measured at room temperature, and a start from r²SCAN made seven crystals' gaps 6 to 15% narrower.", "orthorhombic Hf₀.₅Zr₀.₅O₂": {"valence": -0.77, "conduction": 5.62}}}, "lowest held charges as the Fermi level rises through the gap of orthorhombic Hf₀.₅Zr₀.₅O₂": {"HSE06": ["+1", "−1"], "HISS": ["+1", "−1"], "TASK": ["+1", "−1"], "r²SCAN": ["+1", "−1"]}, "charge_transition_levels": [{"charges": "+1/0", "eV": {"HSE06": 5.78, "HISS": 6.5, "TASK": 5.29, "r²SCAN": 4.79}, "against orthorhombic Hf₀.₅Zr₀.₅O₂": {"over the conduction edge": ["HSE06", "HISS", "TASK", "r²SCAN"]}, "in_HSE06": {"both_charges_can_be_the_lowest": false, "mass_weighted_distortion_angstrom_root_u": 8.2, "note": "The two charges differ in their bonds, so the distortion and any relaxation energy include that rebonding, which may have a barrier.", "from the edges of orthorhombic Hf₀.₅Zr₀.₅O₂, eV": {"over_valence": 5.78, "under_conduction": -0.21}, "from the edges of amorphous Al₂O₃, eV": {"over_valence": 5.32, "under_conduction": 0.12}, "at the fixed atoms of charge 0": {"vertical_level_eV": 0.65, "relaxation_energy_eV": 5.13}, "eV in a cell of twice the area": 5.76}}, {"charges": "+1/−1", "eV": {"HSE06": 4.14, "HISS": 4.81, "TASK": 3.51, "r²SCAN": 3.31}, "against orthorhombic Hf₀.₅Zr₀.₅O₂": {"in the gap": ["HSE06", "HISS", "TASK", "r²SCAN"]}, "in_HSE06": {"both_charges_can_be_the_lowest": true, "mass_weighted_distortion_angstrom_root_u": 9.9, "note": "The two charges differ in their bonds, so the distortion and any relaxation energy include that rebonding, which may have a barrier.", "from the edges of orthorhombic Hf₀.₅Zr₀.₅O₂, eV": {"over_valence": 4.14, "under_conduction": 1.43}, "from the edges of amorphous Al₂O₃, eV": {"over_valence": 3.68, "under_conduction": 1.76}, "eV in a cell of twice the area": 4.14}}, {"charges": "0/−1", "eV": {"HSE06": 2.5, "HISS": 3.11, "TASK": 1.72, "r²SCAN": 1.83}, "against orthorhombic Hf₀.₅Zr₀.₅O₂": {"in the gap": ["HSE06", "HISS", "TASK", "r²SCAN"]}, "in_HSE06": {"both_charges_can_be_the_lowest": false, "mass_weighted_distortion_angstrom_root_u": 4.2, "note": "The two charges differ in their bonds, so the distortion and any relaxation energy include that rebonding, which may have a barrier.", "from the edges of orthorhombic Hf₀.₅Zr₀.₅O₂, eV": {"over_valence": 2.5, "under_conduction": 3.07}, "from the edges of amorphous Al₂O₃, eV": {"over_valence": 2.04, "under_conduction": 3.4}, "at the fixed atoms of charge 0": {"vertical_level_eV": 5.22, "relaxation_energy_eV": 2.72}, "at the fixed atoms of charge −1": {"vertical_level_eV": 0.52, "relaxation_energy_eV": 1.98}, "eV in a cell of twice the area": 2.53}}], "U = E(q+1) + E(q−1) − 2E(q), in eV, by q": {"0": {"HSE06": -3.28, "HISS": -3.39, "TASK": -3.58, "r²SCAN": -2.96}}, "charge_states": [{"charge": "+1", "formation_energy_eV": {"HSE06": -3.25, "HISS": -3.9, "r²SCAN": -2.39}, "in_HSE06": {"net_spin_moment_mu_B": 0, "atoms": [{"atom": "H286", "bonds_angstrom": {"O253": 0.97}, "iao_charge": 0.38}, {"atom": "O149", "bonds_angstrom": {"Al161": 2.026, "Hf49": 2.109, "Zr42": 2.253}, "bond_angles_degrees": [93.2, 103.0, 149.3], "iao_charge": -0.82, "iao_charge_in_the_clean_stack": -0.81}, {"atom": "Al180", "bonds_angstrom": {"O211": 1.791, "O253": 1.803, "O265": 1.816, "O137": 1.83, "O237": 1.874}, "iao_charge": 1.22, "iao_charge_in_the_clean_stack": 1.2}, {"atom": "Al200", "bonds_angstrom": {"O227": 1.819, "O254": 1.836, "O283": 1.897, "O217": 1.904, "O261": 1.91}, "iao_charge": 1.25, "iao_charge_in_the_clean_stack": 1.26}, {"atom": "O253", "bonds_angstrom": {"H286": 0.97, "Al180": 1.803, "Hf47": 2.155}, "bond_angles_degrees": [101.6, 109.8, 138.8], "iao_charge": -0.76, "iao_charge_in_the_clean_stack": -0.86}], "new_bonds_angstrom": {"Al153–O255": 2.22, "Al200–O254": 1.84, "O253–H286": 0.97}, "broken_bonds_angstrom": {"O149–Al180": 2.46, "Al200–O253": 2.76}, "largest_move_of_a_host_atom_angstrom": {"within 5 Å": 0.77, "beyond": 0.2}, "included_correction_for_periodic_images_eV": 0.05, "near_atoms_angstrom": {"O243": [-0.61, -0.05, 1.55], "Al172": [-0.82, 0.14, -1.94], "O217": [-0.76, 1.81, -1.25], "O228": [-2.07, -0.62, -0.95], "Al185": [0.56, -1.37, 1.89], "O223": [0.64, -0.83, -2.21], "O242": [1.17, 1.94, 1.18], "O241": [1.53, -2.0, 0.53], "Al152": [-2.39, -0.37, 0.98], "O146": [2.01, 1.19, -1.37], "Al197": [0.16, 2.73, -0.02], "Al201": [0.43, 1.1, 2.63], "Al196": [1.32, -2.26, -1.29], "Al175": [2.64, 1.41, 0.28], "O230": [-1.91, -2.16, 1.29], "O244": [1.59, -0.25, 2.79], "O261": [-1.35, 0.96, -3.52], "Al200": [-1.62, 2.67, -2.72], "H286": [-3.6, 1.65, -2.18], "O254": [0.01, 3.17, -3.4], "O283": [-3.02, 3.2, -1.55], "O253": [-3.72, 0.88, -2.76], "O265": [4.13, 0.5, -3.28], "O237": [-5.07, -1.26, -1.88], "Al161": [4.6, 2.72, -1.71], "Hf47": [-3.11, 0.23, -4.72], "O211": [5.6, 1.24, -1.19], "O227": [-2.47, 3.56, -4.05], "Al180": [-5.45, 0.36, -2.73], "Hf49": [3.76, 2.37, -4.57], "O137": [-5.08, -0.43, -4.34], "O149": [5.55, 2.68, -3.49], "Zr42": [-4.43, 3.68, -5.01]}}, "change of HSE06's formation energy in a cell of twice the area, eV": 0.02, "higher_forms_without_the_electronic_search": {"r²SCAN": [{"eV_higher": 0.25, "net_spin_moment_mu_B": 0, "new_bonds_angstrom": {"Al172–O274": 1.83, "O217–H286": 0.99}, "broken_bonds_angstrom": {"Al172–O217": 2.94}}, {"eV_higher": 0.34, "net_spin_moment_mu_B": 0, "new_bonds_angstrom": {"Al161–O265": 2.01, "O211–H286": 0.99}, "broken_bonds_angstrom": {"Zr43–O265": 3.16}}, {"eV_higher": 0.4, "net_spin_moment_mu_B": 0, "new_bonds_angstrom": {"Al201–O284": 2.23, "O243–H286": 0.97}, "broken_bonds_angstrom": {"Al201–O243": 2.69}}, {"eV_higher": 0.53, "net_spin_moment_mu_B": 0, "new_bonds_angstrom": {"O228–H286": 0.99}, "broken_bonds_angstrom": {"Al152–O228": 2.46}}]}}, {"charge": "0", "formation_energy_eV": {"HSE06": 2.53, "HISS": 2.61, "r²SCAN": 2.4}, "in_HSE06": {"net_spin_moment_mu_B": 1, "atoms": [{"atom": "H286", "bonds_angstrom": {}, "iao_charge": 0.04}], "largest_move_of_a_host_atom_angstrom": {"within 5 Å": 0.11, "beyond": 0.04}, "hirshfeld_spins": {"H286": 0.4, "O243": 0.2, "Al172": 0.12}, "hyperfine_couplings_MHz": [{"atom": "H286", "isotope": "H-1", "isotropic": 1039.5, "principal_values": [1031.7, 1035.9, 1050.9]}, {"atom": "O243", "isotope": "O-17", "isotropic": -116.4, "principal_values": [-183.1, -83.2, -82.9]}, {"atom": "O228", "isotope": "O-17", "isotropic": -23.8, "principal_values": [-34.3, -18.6, -18.5]}, {"atom": "O223", "isotope": "O-17", "isotropic": -17.5, "principal_values": [-32.9, -9.8, -9.8]}], "localised_orbitals": [{"eV": 1.39, "spin": "up", "filling": 1.0, "share_on_the_near_atoms": 0.93, "largest_shares": {"H286": 0.43, "O243": 0.25}}, {"eV": 4.77, "spin": "down", "filling": 0.0, "share_on_the_near_atoms": 0.9, "largest_shares": {"H286": 0.48, "O243": 0.15}}], "included_correction_for_periodic_images_eV": 0.0, "near_atoms_angstrom": {"H286": [0.0, 0.0, 0.0], "O243": [-0.62, -0.07, 1.56], "Al172": [-0.71, 0.17, -1.87], "O228": [-2.07, -0.59, -0.97], "Al185": [0.58, -1.39, 1.91], "O217": [-0.95, 1.9, -1.29], "O242": [1.07, 1.97, 1.12], "O223": [0.68, -0.86, -2.32], "O241": [1.52, -2.01, 0.53], "Al152": [-2.44, -0.34, 0.97], "O146": [1.92, 1.21, -1.42], "Al197": [0.06, 2.77, -0.1], "Al201": [0.42, 1.14, 2.63], "Al196": [1.32, -2.24, -1.31], "Al175": [2.55, 1.42, 0.24], "O230": [-1.98, -2.12, 1.28], "O244": [1.56, -0.22, 2.8]}}, "change of HSE06's formation energy in a cell of twice the area, eV": 0.0}, {"charge": "−1", "formation_energy_eV": {"HSE06": 5.03, "HISS": 5.72, "r²SCAN": 4.23}, "in_HSE06": {"net_spin_moment_mu_B": 0, "atoms": [{"atom": "H286", "bonds_angstrom": {"Al172": 1.698, "Al196": 1.86}, "bond_angles_degrees": [105.9], "iao_charge": -0.27}], "new_bonds_angstrom": {"Hf50–O223": 2.3, "Al172–H286": 1.7, "Al196–H286": 1.86}, "largest_move_of_a_host_atom_angstrom": {"within 5 Å": 0.5, "beyond": 0.14}, "localised_orbitals": [{"eV": 1.07, "spin": "both", "filling": 1.0, "share_on_the_near_atoms": 0.89, "largest_shares": {"H286": 0.41, "O223": 0.13, "O241": 0.09, "O243": 0.08}}], "included_correction_for_periodic_images_eV": 0.05, "near_atoms_angstrom": {"H286": [0.28, -0.61, -0.54], "O243": [-0.68, -0.12, 1.68], "Al172": [-0.61, 0.06, -1.82], "O228": [-2.1, -0.59, -0.98], "O217": [-0.92, 1.83, -1.27], "Al185": [0.57, -1.41, 1.89], "O242": [1.04, 1.89, 1.1], "Al152": [-2.41, -0.34, 0.95], "O146": [1.89, 1.17, -1.48], "Al196": [1.2, -2.05, -1.25], "Al197": [0.05, 2.73, -0.1], "O241": [1.58, -2.15, 0.61], "Al201": [0.38, 1.08, 2.63], "Al175": [2.52, 1.36, 0.2], "O223": [0.73, -0.9, -2.72], "O244": [1.55, -0.26, 2.8], "O230": [-2.05, -2.14, 1.29]}}, "change of HSE06's formation energy in a cell of twice the area, eV": 0.03, "higher_forms_without_the_electronic_search": {"r²SCAN": [{"eV_higher": 0.51, "net_spin_moment_mu_B": 0, "new_bonds_angstrom": {"O146–Al161": 1.99, "Al170–O217": 1.91, "Al195–H286": 1.84, "Al200–H286": 1.61}, "broken_bonds_angstrom": {"O149–Al161": 2.8, "Al200–O217": 3.23}}, {"eV_higher": 0.88, "net_spin_moment_mu_B": 0, "new_bonds_angstrom": {"Al195–H286": 1.76, "Al197–H286": 1.7}}, {"eV_higher": 1.0, "net_spin_moment_mu_B": 0, "new_bonds_angstrom": {"Al171–O228": 2.21, "Al179–H286": 1.81, "Al192–H286": 1.7}}, {"eV_higher": 1.1, "net_spin_moment_mu_B": 0, "new_bonds_angstrom": {"Hf50–O223": 2.29, "Al172–H286": 1.84, "Al185–O228": 1.91, "Al192–H286": 1.68, "Al196–O228": 1.88}, "broken_bonds_angstrom": {"Al152–O228": 3.26, "Al192–O228": 3.94}}, {"eV_higher": 1.34, "net_spin_moment_mu_B": 0, "new_bonds_angstrom": {"Al179–H286": 1.69, "Al195–H286": 1.65}}]}}], "agreement_of_the_functionals": {"formation_energies_of_one_sign": "3 of 3"}, "run_times": ["r²SCAN relaxation in our DFT code (285 atoms): 179 s on 16 vCPUs (AMD EPYC).", "search of the defect's forms with the learned potential PET-MAD, 2 runs (286 atoms): 470 to 598 s each on 16 vCPUs (AMD EPYC).", "r²SCAN single point with a search for lower states in our DFT code (285 atoms): 318 s on 16 vCPUs (AMD EPYC).", "r²SCAN rough single points on the proposed forms in our DFT code, 5 runs (286 atoms): 128 to 249 s each on 16 vCPUs (AMD EPYC, AMD EPYC 9755, Intel Xeon).", "r²SCAN relaxation in our DFT code, 25 runs (285 to 286 atoms): 13 to 33 s each on one H100.", "relaxations with a learned potential, and not DFT, 6 runs (286 atoms): 11 to 23 s each on one shared H100.", "r²SCAN single point with a search for lower states in our DFT code, 3 runs (286 atoms): 16 to 17 s each on one H100.", "HSE06 relaxation in our DFT code (285 atoms): 685 s on 16 vCPUs (AMD EPYC).", "HSE06 single point with a search for lower states in our DFT code (285 atoms): 51 s on one H200.", "HSE06 relaxation in our DFT code, 7 runs (286 to 571 atoms): 19 to 105 s each on one H100.", "HSE06 single point with a search for lower states in our DFT code, 6 runs (286 atoms): 49 to 94 s each on one H100.", "HISS single point with a search for lower states in our DFT code, 3 runs (286 atoms): 60 to 75 s each on one H100.", "HISS single point with a search for lower states in our DFT code (285 atoms): 72 s on one H200.", "TASK single point with a search for lower states in our DFT code, 3 runs (286 atoms): 17 to 18 s each on one H100.", "TASK single point with a search for lower states in our DFT code (285 atoms): 287 s on 16 vCPUs (AMD EPYC)."]}